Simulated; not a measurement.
{"formula": "SrNi2Ir", "space_group": "R-3m", "property": "plasma frequency and Fermi velocity", "method": {"name": "r²SCAN", "program": "The DFT code and BoltzTraP2 26.3.1", "known_error": "In our tests on 28 metals, its plasma frequencies missed the measured ones by 13% in the median and were mostly too high, most of all in the magnets Fe and FeSn, at 1.7 and 2.6 times the measured."}, "notes": ["BoltzTraP2 interpolated the bands from 264 irreducible k-points. The sums over the Fermi surface are at 300 K, without spin–orbit coupling. The plasma frequency is Drude's, unscreened. All electrons are taken to have one mean free path λ, which isn't calculated. Correlations that make electrons heavier are left out.", "These are the figures of the magnetic order that is given, and can change much with that order.", "The remaining notes are on the crystal's structure and ground state.", "The magnetic orders were compared without spin–orbit coupling, which is strong on Ir, and can change which is lowest."], "caution": "The crystal's structure or ground state is in some doubt; see the notes after the results.", "structure": {"cell": {"a": 4.166, "c": 15.464}, "sites": [["Sr", "3a", 0, 0, 0], ["Ni", "6c", 0, 0, 0.184], ["Ir", "3b", 0, 0, 0.5]], "relaxed_in": "r²SCAN", "starting_structure": "a calculated one from the Alexandria database"}, "values": {"plasma_frequency_eV": 3.22, "rms_fermi_velocity_1e5_m_per_s": 2.24, "resistivity_times_mean_free_path_1e-16_ohm_m2": 18.0, "lowest_plasma_frequency_eV": 1.66, "highest_plasma_frequency_eV": 3.76, "resistivity_times_mean_free_path_along_best_axis_1e-16_ohm_m2": 12.8, "resistivity_times_mean_free_path_along_worst_axis_1e-16_ohm_m2": 93.2, "spin_polarisation_of_current_percent": 41}, "ground_state": {"method": "r²SCAN", "program": "dft", "energy_above_hull_meV_per_atom": 23, "magnetic_order": "ferromagnetic", "kind_of_order_is_decided_in_this_method": false}, "notes_on_the_results": {"notes": ["The plasma frequency is 3.76 eV in the ab plane and 1.66 along c, with a root mean square of 3.22.", "The resistivity times λ is 12.8 × 10⁻¹⁶ Ω m² in the ab plane and 93.2 along c, with a harmonic mean of 18.0.", "The mean plasma frequency is 2.70 eV for the majority spin and 1.75 eV for the minority spin, which add in squares. In these sums the two spins have 0.14 and 1.40 states per eV and atom, with root-mean-square velocities of 6.26 and 1.27 × 10⁵ m/s. With one relaxation time, the current's spin polarisation is 41%, in favour of the majority spin.", "The remaining notes are on the crystal's structure and ground state.", "The magnetic order is undecided, since the lowest states are too close to rank with confidence. DFT often gives a metal weak moments that the real one lacks, so this one's may not be real."]}, "run_times": {"this_property": ["r²SCAN single point with band energies, 3 runs (4 atoms, 3,456 k-points, spin-polarised): from 17 s (bands at 320 k-points) to 18 s (bands at 264 k-points) on 16 vCPUs (AMD EPYC), summing to 53 s.", "BoltzTraP2, band interpolation and Boltzmann transport, 2 runs (4 atoms, 7 bands): 10 s (133 irreducible k-points) and 11 s (264 irreducible k-points) on 4 vCPUs (AMD EPYC).", "Together these used 16 vCPU-minutes."]}}